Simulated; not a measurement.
{"formula": "Li2AgVS4", "space_group": "P-42m", "property": "electric field gradients and quadrupole couplings", "method": {"name": "r²SCAN+rVV10", "program": "dft", "known_error": "In our tests on 74 crystals, 83 quadrupole couplings of various elements lay typically 10% from the measured ones, and within 25% four times in five, though small ones can be far off."}, "notes": ["The gradients are for atoms at rest. Vzz is the tensor's principal value of largest size. A coupling is the size of eQVzz/h, for the isotope's tabulated quadrupole moment Q (Stone, IAEA, INDC(NDS)-0833, 2021).", "The remaining notes are on the crystal's structure and ground state.", "r²SCAN+rVV10 puts Cu's and Ag's filled d levels too high, so such a compound's gap is typically 0.6 to 1.1 eV too narrow, and can close."], "caution": "Some of these results are doubtful; see the notes after them.", "values": {"sites": {"Li": {"Vzz_1e21_V_per_m2": -0.051, "asymmetry": 0.54, "isotope": "7Li", "quadrupole_coupling_size_MHz": 0.049, "highest_NQR_line_MHz": 0.026}, "Ag": {"Vzz_1e21_V_per_m2": -5.97, "asymmetry": 0.0}, "V": {"Vzz_1e21_V_per_m2": 1.38, "asymmetry": 0.0, "Vzz_axis": "along c", "isotope": "51V", "quadrupole_coupling_size_MHz": 1.73, "highest_NQR_line_MHz": 0.371}, "S": {"Vzz_1e21_V_per_m2": 3.91, "asymmetry": 0.83, "isotope": "33S", "quadrupole_coupling_size_MHz": 6.57, "highest_NQR_line_MHz": 3.64}}}, "structure": {"cell": {"a": 5.926, "c": 5.744}, "sites": [["Li", "2e", 0.5, 0, 0], ["Ag", "1b", 0.5, 0.5, 0.5], ["V", "1d", 0.5, 0.5, 0], ["S", "4n", 0.2813, 0.2813, 0.2035]], "relaxed_in": "r²SCAN+rVV10", "starting_structure": "a calculated one, made by putting other elements into a structure from the Materials Project or the Crystallography Open Database and relaxing it with the learned potential PET-OMat"}, "ground_state": {"method": "r²SCAN+rVV10", "program": "dft", "energy_above_hull_meV_per_atom": 37, "magnetic_order": "none"}, "notes_on_the_results": {"notes": ["By Löwdin's projections, V's d orbitals hold 3.79 electrons, and dxy + dx²−y² − (dxz + dyz)/2 − dz² is +0.01, with z along the axis of Vzz. These counts move charge from anions to cations, so they compare only between sites with like neighbours, and to about 0.03 electron. A positive imbalance makes Vzz more positive, but uneven p orbitals, which aren't counted, often outweigh it.", "Where the asymmetry is near 1, Vzz's sign and axis say little.", "The remaining notes are on the crystal's structure and ground state.", "The crystal's relaxation began in space group Cmm2 with 8 atoms in the primitive cell, and ended within 0.03 Å of the higher symmetry of space group P-42m."]}, "run_times": {"this_property": ["r²SCAN+rVV10 single point with electric field gradients (8 atoms, 200 k-points): 33 s on 4 vCPUs (Intel Xeon).", "r²SCAN+rVV10 single point (8 atoms, 200 k-points): 44 s on 4 vCPUs (Intel Xeon).", "Together these used 5.1 vCPU-minutes."]}}